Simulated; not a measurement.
{"formula": "Ba2YUS6", "space_group": "P2_1/c", "property": "effective masses", "method": {"name": "r²SCAN+rVV10 without spin–orbit coupling or phonons, as the bare bands' conductivity masses, averaged over each edge's carriers at 300 K", "program": "The DFT code and BoltzTraP2 26.3.1"}, "notes": ["A carrier's mass is the harmonic mean over directions.", "The distance to the next band is the least at one k-point, among the states within 0.1 eV of the edge.", "The moments are held in their order, which a real crystal may have lost at 300 K. Another order, even of nearly the same energy, can halve or double a heavy mass.", "Values are capped at 50 mₑ. A heavier mass is only rough, and the interpolation's noise can make it far too light.", "In reality an actinide's 5f bands are much changed by spin–orbit coupling and by correlation, which are left out, so the figures for any edge that is made of them are only a rough guide.", "The remaining notes are on the crystal's structure and ground state.", "A partly filled 5f shell has several states in r²SCAN, and a calculation can end in one that is up to 0.1 eV per atom above the lowest, with another gap and another ranking of the magnetic orders.", "The ground state's moments on uranium are the spins alone, without the orbital moments that spin–orbit coupling brings. The real moments on uranium, and their order, may be quite different, or they may vanish.", "r²SCAN puts the filled 5f levels of uranium too high and the empty ones too low, so the real gap may be much wider than r²SCAN's.", "With spin–orbit coupling a gap in r²SCAN+rVV10 is usually too narrow, so it needn't be nearer the real one than the gap without.", "r²SCAN+rVV10 can choose the wrong magnetic order, or give one to a crystal that really has none."], "caution": "Some of these results are doubtful; see the notes after them.", "structure": {"cell": {"a": 7.168, "b": 7.399, "c": 12.529, "beta": 124.9}, "sites": [["Ba", "4e", 0.2658, 0.0605, 0.7498], ["Y", "2a", 0, 0, 0], ["U", "2d", 0.5, 0, 0.5], ["S", "4e", 0.1704, 0.0169, 0.2546], ["S", "4e", 0.2501, 0.6988, 0.0432], ["S", "4e", 0.3473, 0.2086, 0.0446]], "relaxed_in": "r²SCAN+rVV10", "starting_structure": "a calculated one from the Alexandria database"}, "values": {"electron_mass_mₑ": 4.4, "electron_masses_by_direction_mₑ": {"at 20° from the normal to the bc plane": 2.5, "along b": 3.7, "at 20° from c": "over 50"}, "electron_density_of_states_mass_mₑ": 4.8, "effective_density_of_conduction_states_at_300_K_per_cm3": 2.6e+20, "distance_to_the_next_conduction_band_of_its_spin_eV": 0.0, "hole_mass_mₑ": "over 50", "hole_masses_by_direction_mₑ": {"at 21° from the normal to the bc plane": "over 50", "along b": "over 50", "along [10−1]": "over 50"}, "hole_density_of_states_mass_mₑ": 26, "effective_density_of_valence_states_at_300_K_per_cm3": 3.3e+21, "distance_to_the_next_valence_band_of_its_spin_eV": 0.0}, "ground_state": {"method": "r²SCAN+rVV10", "program": "dft", "energy_above_hull_meV_per_atom": 0, "magnetic_order": "antiferromagnetic"}, "notes_on_the_results": {"notes": ["Electrons: 2.48 mₑ at 20° from the normal to the bc plane, 3.72 along b and 76 at 20° from c, with a harmonic mean of 4.38. Their density-of-states mass, with all bands and valleys, is 4.77 mₑ. At the edge's own wavevector, the next band of its spin lies 0.09 eV higher. Among the states within 0.1 eV of the edge, that vertical distance falls to zero.", "Holes: 2000 mₑ at 21° from the normal to the bc plane, 3500 along b and 12000 along [10−1], with a harmonic mean of 3500. Their density-of-states mass, with all bands and valleys, is 26.0 mₑ. At the edge's own wavevector, the next band of its spin lies 0.01 eV lower. Among the states within 0.1 eV of the edge, that vertical distance falls to zero.", "HSE06 puts a band edge in another valley, so the masses may differ from these.", "The gap of these bands, 1.40 eV, is well under HSE06's, 2.61, so their edges may be other states than the real ones, or have other shapes.", "The magnetic cell is twice as large as the crystal's primitive cell. That folds the bands, so the next band can be the same one, brought from another wavevector.", "The remaining notes are on the crystal's structure and ground state.", "The spins lie 7.2 Å or more apart and hardly couple, so they would be paramagnetic at all but the lowest temperatures.", "The ground state's band edges weren't searched for again with spin–orbit coupling, so its gap with that may be too wide."], "on_the_method": {"known_error": "We have no test on magnets or on bands as narrow as its electrons' and holes', whose masses depend strongly on the functional, and whose real carriers often hop as small polarons."}}, "run_times": {"this_property": ["r²SCAN+rVV10 single point with band energies, 10 runs (40 atoms, 36 k-points, spin-polarised): from 43 s (bands at 34 k-points) to 5.8 min (bands at 160 k-points) on 16 vCPUs, summing to 28 min.", "BoltzTraP2, band interpolation and Boltzmann transport (40 atoms, 32 bands, 435 irreducible k-points): 16 s on 4 vCPUs (AMD EPYC).", "Together these used 7.6 vCPU-hours."]}}